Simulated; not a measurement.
{"material": "amorphous SiO₂/largely crystalline HfO₂ with an oxide layer of 75% Sn and 25% Ag", "family": "dipole layers between amorphous silica and largely crystalline hafnia", "design": {"dopant": "Sn", "codopant": "Ag", "share": 25}, "added_cations_1e14_per_cm2": {"Ag": 1.81, "Sn": 5.44}, "method": "Learned potentials made this structure. NEP89 quenched the two films, and PET-MAD relaxed them, and then, with every mass set to 25 u, melted the middle of the stack at 5000 K, held it at 3200 K for 4.5 ps, cooled it to 1400 K in 9 ps and then to 100 K, and relaxed it. r²SCAN at 500 eV (PAW, Γ point, dipole correction) then relaxed it for up to 12 steps, towards 0.12 eV/Å. Atoms tagged 0 stayed where the potentials put them, and those tagged 2 moved as one body. The undoped stacks' and crystalline oxides' values were calculated beforehand in the DFT code, with the same PAW files. A threshold shift is the vacuum step of a blank, which is the same stack with a layer of HfO₂, less this stack's.", "check_against_measurements": "This method missed its check: for six elements, differences between mean shifts were 0.32 V off, where 0.25 was allowed and predicting no change gives 0.44. That supports a large change's direction, and not its size. The other quantities are unchecked. No measured shift was compared for Ag. No measured shift was compared for Sn.", "limits": "There is no silicon channel, gate metal or fixed charge, and the layer was put at the interface by hand. The potentials have no explicit long-range electrostatics. PET-MAD's energies favour large dipoles more than r²SCAN's do, so it probably exaggerates differences between layers. The slab's free faces can set its gap. The melt's height is fixed by an assumed volume for each oxide, which the added thickness mostly repeats.", "note": "This is one small glass. Its step scatters from glass to glass by 0.6 to 1.2 V, depending on the layer, so only the mean of many is a prediction. A state's shares are as the DFT code divides it among the atoms, and another division would give other shares.", "zero_of_the_shifts": "The blank only adds HfO₂ to HfO₂, which should shift nothing, yet its vacuum step lies 0.26 ± 0.05 V from that of the stack with no layer, for an unknown cause. So the zero of these shifts is unsure by about that much, and those from the blank were mostly more negative than the measured ones. This layer's mean shift is negative from the blank and positive from the stack with no layer, so the calculation doesn't show which way it moves a threshold.", "threshold_shift_of_all_cells_V": {"mean": -0.268, "standard_error": 0.071, "cells": 116, "mean_from_the_stack_with_no_layer": 0.018}, "r2SCAN": {"vacuum_step_hafnia_less_silica_eV": -0.778, "slab_gap_eV": 1.633, "highest_filled_state_shares": {"Si": 0.0, "O": 0.41, "Hf": 0.03, "Sn": 0.0, "Ag": 0.55}, "lowest_empty_state_shares": {"Si": 0.02, "O": 0.57, "Hf": 0.03, "Sn": 0.38, "Ag": 0.01}, "threshold_shift_V": -0.762, "largest_force_left_eV_per_angstrom": 0.474, "dopants": {"Ag": {"effective_coordination_number": 3.46, "oxygen_bond_angstrom": 2.368, "share_of_its_oxygens_on_Si": 0.17, "share_of_its_oxygens_on_Hf": 0.67}, "Sn": {"effective_coordination_number": 4.94, "oxygen_bond_angstrom": 2.027, "share_of_its_oxygens_on_Si": 0.24, "share_of_its_oxygens_on_Hf": 0.67}}, "Si_O_Si_bridges": 44, "oxygens_on_one_Si": 8, "O_O_bonds": 0}, "structure_from_the_learned_potentials": {"cell_angstrom": [10.5, 10.5, 30.0], "elements": "Si O Si O O O O Si Si Si O Si Si O O O O O Si O O O Si Si O O Si O O Si Si O Si O O O O O Si O O Si O O O O O Si Si O O O O Si Si O O O O O O Si Si O O O O Si O Si O O O Hf Hf O Hf Hf O Hf Hf O O O O O O O O O Hf Hf Hf O O O O O O O Hf Hf Hf Hf O O O O Hf O O O Hf O O Hf O O O O O Hf O O O O O Hf O O O O Hf O Hf Hf Hf Hf O O O O O Hf Sn Ag Sn Sn O O Sn O O Ag Sn O O O O O O O O O Sn", "tags": "111110010000110110011101010101100001001110000101001011000001110010111011222111211211211111222111121211121212111112122212112122121112111112111221111111111111111111111", "positions_angstrom": [[6.484, 6.796, 10.015], [0.529, 9.97, 12.288], [1.965, 4.309, 10.993], [1.05, 10.268, 15.266], [7.263, 0.439, 10.095], [4.228, 0.771, 6.319], [3.615, 0.023, 8.674], [10.199, 6.069, 10.407], [8.544, 1.323, 6.435], [1.654, 8.799, 6.939], [7.317, 7.693, 6.416], [6.32, 3.353, 6.471], [7.865, 4.48, 11.06], [7.317, 3.253, 10.189], [10.498, 6.438, 8.86], [6.76, 5.665, 11.162], [9.034, 5.022, 10.138], [3.289, 8.769, 6.77], [4.272, 9.977, 7.289], [6.91, 8.202, 10.654], [2.036, 2.94, 14.542], [10.031, 10.299, 17.647], [1.027, 1.058, 6.15], [5.879, 2.946, 9.529], [3.034, 5.487, 8.336], [5.325, 1.871, 10.65], [7.544, 6.204, 7.059], [9.737, 7.347, 11.283], [8.376, 9.32, 8.299], [6.493, 0.985, 11.401], [8.895, 2.477, 12.88], [3.107, 3.1, 7.445], [0.102, 6.146, 7.28], [7.594, 2.522, 5.886], [7.888, 10.376, 6.019], [10.12, 1.95, 11.912], [9.104, 5.886, 6.752], [1.35, 9.315, 8.481], [2.987, 2.4, 13.354], [9.804, 0.027, 10.129], [0.736, 5.286, 11.383], [2.081, 4.222, 7.98], [1.308, 1.248, 7.756], [0.946, 4.78, 6.973], [2.177, 1.953, 5.372], [2.426, 3.188, 12.013], [8.712, 1.345, 8.079], [6.844, 8.789, 12.174], [7.343, 9.203, 7.019], [6.665, 4.953, 6.478], [7.514, 1.634, 12.5], [1.139, 9.95, 5.892], [5.969, 10.151, 12.17], [4.028, 5.541, 9.591], [8.544, 0.18, 9.203], [5.803, 9.532, 7.411], [6.145, 2.661, 7.949], [0.892, 7.412, 6.631], [7.179, 6.339, 8.638], [8.464, 4.004, 12.471], [1.601, 3.752, 9.484], [0.312, 0.634, 11.223], [2.012, 0.276, 8.867], [4.918, 3.121, 5.634], [3.182, 5.412, 10.953], [10.025, 1.533, 5.79], [1.674, 0.852, 10.333], [9.555, 7.919, 12.788], [4.96, 4.245, 9.526], [3.613, 2.255, 6.145], [4.897, 6.886, 9.687], [8.39, 9.067, 12.661], [1.865, 9.562, 22.779], [8.871, 7.891, 23.909], [0.132, 5.454, 22.301], [7.724, 7.327, 18.044], [8.829, 2.526, 21.708], [8.935, 3.639, 16.204], [8.88, 4.465, 22.806], [3.949, 3.32, 18.522], [5.135, 7.612, 20.078], [7.121, 6.646, 24.037], [7.563, 8.696, 15.63], [7.108, 1.039, 21.523], [5.369, 1.499, 23.483], [10.245, 8.048, 16.597], [4.992, 6.951, 18.203], [5.707, 4.183, 18.254], [2.181, 4.52, 18.115], [5.302, 1.893, 19.786], [3.612, 0.163, 23.316], [7.113, 0.163, 23.328], [5.368, 7.899, 23.903], [3.401, 8.739, 20.171], [3.688, 3.562, 21.186], [0.579, 5.685, 20.169], [0.224, 1.001, 21.488], [3.623, 9.085, 24.619], [8.886, 6.844, 13.9], [8.871, 1.495, 23.499], [7.099, 0.672, 19.412], [1.776, 4.077, 16.095], [10.313, 10.48, 19.714], [3.631, 5.458, 22.299], [3.614, 6.186, 20.405], [1.87, 1.499, 23.481], [8.429, 9.654, 19.534], [1.86, 6.992, 22.102], [7.227, 5.478, 18.446], [3.463, 0.963, 21.423], [7.092, 2.737, 15.929], [3.807, 1.48, 17.859], [1.905, 2.588, 21.705], [5.382, 4.472, 22.796], [9.22, 2.468, 14.442], [0.11, 0.161, 23.326], [5.362, 6.991, 22.097], [3.621, 6.644, 24.04], [2.908, 0.837, 13.065], [0.117, 9.081, 24.628], [10.409, 4.879, 15.381], [3.75, 0.222, 19.527], [7.11, 9.084, 24.628], [8.913, 1.75, 19.753], [1.88, 4.469, 22.798], [0.122, 6.64, 24.046], [7.149, 3.552, 21.266], [7.136, 5.455, 22.299], [0.061, 3.52, 21.213], [7.706, 5.344, 16.171], [3.347, 8.408, 13.307], [5.37, 9.564, 22.767], [5.491, 3.638, 15.216], [0.361, 8.709, 20.326], [0.455, 3.908, 19.069], [7.057, 6.876, 15.02], [5.428, 2.606, 21.736], [1.867, 7.894, 23.908], [5.92, 5.217, 14.109], [1.93, 7.576, 18.017], [1.845, 2.538, 19.667], [8.874, 6.988, 22.101], [8.865, 9.558, 22.782], [1.781, 7.414, 20.053], [3.562, 7.229, 16.863], [5.187, 10.276, 16.649], [0.187, 6.792, 15.19], [1.957, 9.721, 13.648], [6.208, 7.691, 13.179], [4.538, 2.743, 13.752], [8.445, 9.026, 17.444], [5.589, 9.696, 19.601], [3.29, 9.173, 16.455], [7.672, 0.555, 15.105], [4.338, 6.7, 13.502], [4.976, 7.084, 15.45], [3.881, 3.866, 16.383], [7.19, 0.208, 17.448], [8.918, 4.336, 18.317], [0.27, 3.074, 17.1], [1.787, 10.429, 18.818], [0.518, 7.942, 13.584], [2.18, 6.179, 15.609], [6.767, 6.066, 20.314], [1.331, 9.499, 17.06]]}, "structure_after_r2SCAN": {"cell_angstrom": [10.5, 10.5, 30.0], "elements": "Si O Si O O O O Si Si Si O Si Si O O O O O Si O O O Si Si O O Si O O Si Si O Si O O O O O Si O O Si O O O O O Si Si O O O O Si Si O O O O O O Si Si O O O O Si O Si O O O Hf Hf O Hf Hf O Hf Hf O O O O O O O O O Hf Hf Hf O O O O O O O Hf Hf Hf Hf O O O O Hf O O O Hf O O Hf O O O O O Hf O O O O O Hf O O O O Hf O Hf Hf Hf Hf O O O O O Hf Sn Ag Sn Sn O O Sn O O Ag Sn O O O O O O O O O Sn", "tags": "111110010000110110011101010101100001001110000101001011000001110010111011222111211211211111222111121211121212111112122212112122121112111112111221111111111111111111111", "positions_angstrom": [[6.464, 6.768, 10.001], [0.517, 9.798, 12.165], [1.938, 4.242, 11.024], [0.418, 10.332, 15.019], [7.227, 0.404, 10.059], [4.228, 0.771, 6.319], [3.615, 0.023, 8.674], [10.15, 5.983, 10.375], [8.544, 1.323, 6.435], [1.654, 8.799, 6.939], [7.317, 7.693, 6.416], [6.32, 3.353, 6.471], [7.893, 4.418, 10.998], [7.253, 3.203, 10.188], [10.498, 6.438, 8.86], [6.851, 5.658, 11.131], [9.095, 4.828, 10.035], [3.289, 8.769, 6.77], [4.272, 9.977, 7.289], [6.787, 8.219, 10.578], [1.561, 2.775, 14.412], [9.293, 10.33, 17.37], [1.027, 1.058, 6.15], [5.826, 2.925, 9.508], [3.034, 5.487, 8.336], [5.235, 1.827, 10.57], [7.544, 6.204, 7.059], [9.485, 7.148, 11.288], [8.376, 9.32, 8.299], [6.397, 0.948, 11.315], [8.789, 2.378, 12.846], [3.107, 3.1, 7.445], [0.102, 6.146, 7.28], [7.594, 2.522, 5.886], [7.888, 10.376, 6.019], [10.066, 1.817, 11.982], [9.104, 5.886, 6.752], [1.35, 9.315, 8.481], [2.727, 2.248, 13.422], [9.794, 0.008, 10.112], [0.734, 5.274, 11.366], [2.081, 4.222, 7.98], [1.308, 1.248, 7.756], [0.946, 4.78, 6.973], [2.177, 1.953, 5.372], [2.341, 3.077, 12.024], [8.712, 1.345, 8.079], [6.637, 8.77, 12.09], [7.343, 9.203, 7.019], [6.665, 4.953, 6.478], [7.394, 1.585, 12.431], [1.139, 9.95, 5.892], [5.796, 10.151, 12.097], [3.988, 5.507, 9.626], [8.544, 0.18, 9.203], [5.803, 9.532, 7.411], [6.145, 2.661, 7.949], [0.892, 7.412, 6.631], [7.179, 6.339, 8.638], [8.463, 3.927, 12.413], [1.632, 3.74, 9.491], [0.302, 0.552, 11.226], [2.012, 0.276, 8.867], [4.918, 3.121, 5.634], [3.192, 5.343, 11.038], [10.025, 1.533, 5.79], [1.652, 0.85, 10.333], [9.224, 7.755, 12.766], [4.924, 4.226, 9.532], [3.613, 2.255, 6.145], [4.863, 6.836, 9.746], [8.176, 8.986, 12.59], [1.116, 9.416, 22.529], [8.122, 7.744, 23.659], [-0.618, 5.308, 22.051], [7.012, 7.156, 17.11], [8.071, 2.382, 21.469], [8.329, 3.432, 16.063], [8.131, 4.318, 22.557], [3.288, 3.187, 18.298], [4.352, 7.503, 19.886], [6.372, 6.5, 23.787], [7.108, 8.85, 15.21], [6.334, 0.908, 21.274], [4.62, 1.352, 23.234], [9.626, 7.991, 16.483], [4.351, 6.842, 17.978], [5.134, 4.028, 17.799], [1.507, 4.355, 17.977], [4.574, 1.808, 19.508], [2.863, 0.017, 23.066], [6.364, 0.016, 23.078], [4.619, 7.753, 23.653], [2.635, 8.641, 20.015], [2.944, 3.443, 20.917], [-0.15, 5.565, 19.926], [-0.541, 0.852, 21.236], [2.874, 8.939, 24.369], [8.455, 6.742, 13.879], [8.122, 1.348, 23.25], [6.321, 0.522, 19.161], [1.145, 3.862, 15.958], [9.566, 10.353, 19.449], [2.882, 5.311, 22.05], [2.878, 6.064, 20.144], [1.121, 1.352, 23.232], [7.679, 9.459, 19.178], [1.111, 6.846, 21.853], [6.523, 5.42, 18.153], [2.762, 0.866, 21.197], [6.534, 2.508, 15.761], [3.019, 1.36, 17.633], [1.155, 2.451, 21.485], [4.632, 4.325, 22.546], [8.918, 2.382, 14.428], [-0.639, 0.014, 23.076], [4.613, 6.845, 21.847], [2.872, 6.498, 23.79], [2.747, 0.65, 13.251], [-0.632, 8.934, 24.378], [9.812, 4.803, 15.42], [2.978, 0.1, 19.335], [6.362, 8.937, 24.378], [8.13, 1.582, 19.509], [1.131, 4.322, 22.548], [-0.628, 6.494, 23.796], [6.39, 3.434, 20.998], [6.387, 5.309, 22.049], [-0.691, 3.378, 20.975], [6.866, 5.021, 15.816], [2.791, 8.089, 12.817], [4.621, 9.417, 22.517], [5.048, 3.754, 15.36], [-0.388, 8.581, 20.035], [-0.244, 3.762, 18.881], [6.606, 6.933, 15.006], [4.676, 2.47, 21.507], [1.118, 7.748, 23.658], [5.138, 5.228, 13.842], [1.384, 7.581, 17.764], [1.088, 2.331, 19.469], [8.125, 6.841, 21.851], [8.116, 9.412, 22.532], [1.034, 7.289, 19.794], [2.958, 7.146, 16.607], [4.299, 10.477, 16.179], [-0.293, 6.676, 15.178], [1.681, 9.54, 13.729], [5.867, 7.683, 13.027], [4.206, 2.643, 13.952], [7.728, 9.076, 17.107], [4.805, 9.58, 19.378], [2.477, 8.961, 15.791], [6.702, 0.517, 14.691], [4.042, 6.763, 13.327], [4.499, 7.188, 15.284], [3.227, 3.78, 16.279], [6.316, 0.085, 17.215], [8.224, 4.311, 18.097], [-0.382, 2.868, 16.984], [1.063, 10.287, 18.558], [0.137, 7.826, 13.614], [1.664, 5.983, 15.45], [6.086, 6.027, 19.97], [0.592, 9.495, 16.772]]}, "run_times": ["melt and quench of 2 cells with the learned potential PET-MAD, 64 runs (165 atoms): 2,189 to 5,012 s each on 4 vCPUs (AMD EPYC, Intel Xeon).", "r²SCAN relaxation, 127 runs (165 atoms): 136 to 1,533 s each on 16 vCPUs (AMD EPYC, Intel Xeon).", "HSE06 single point, 4 runs (165 atoms): 758 to 1,166 s each on 16 vCPUs (Intel Xeon)."]}